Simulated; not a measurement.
{"formula": "Rb4Pu3ZrS8", "space_group": "R-3m", "property": "Bader charges", "method": {"name": "r²SCAN+rVV10, with Bader's analysis of the density", "program": "our DFT code", "known_error": "In our tests on over 100 crystals, our DFT code's and VASP's mean charges of an element differed by 0.01 e in the median, and by about 0.3 e at most, in perchlorates, where our DFT code's match a calculation with all the electrons."}, "notes": ["A Bader charge is not an oxidation state: in a salt it's usually smaller, and in an alloy it also counts how the atoms share the space.", "Our own script averages the atoms' charges, and gives any maximum of the density on a bond between two like atoms of a non-metal or metalloid to those atoms.", "Electrons between the atoms, as in an electride, count as an atom's unless the density has a maximum there.", "The values leave out spin–orbit coupling.", "The remaining notes are on the crystal's structure and ground state.", "A partly filled 5f shell has several states in r²SCAN, and a calculation can end in one that is up to 0.1 eV per atom above the lowest, with another gap and another ranking of the magnetic orders. In our tests, r²SCAN's volumes for metals with moments on plutonium ran from 6% too small to 10% too large.", "The ground state's moments on plutonium are the spins alone, without the orbital moments that spin–orbit coupling brings. The real moments on plutonium, and their order, may be quite different, and in many such metals they vanish.", "DFT can miss strong correlation in the 5f bands of plutonium, so the real states at the Fermi level may be quite different.", "r²SCAN+rVV10 can give a metal moments that are too large, or that the real one lacks, and can choose the wrong order."], "caution": "The crystal's structure or ground state is in some doubt; see the notes after the results.", "structure": {"cell": {"a": 8.149, "c": 22.733}, "sites": [["Rb", "3a", 0, 0, 0], ["Rb", "9e", 0.5, 0, 0], ["Pu", "9d", 0.5, 0, 0.5], ["Zr", "3b", 0, 0, 0.5], ["S", "6c", 0, 0, 0.2335], ["S", "18h", 0.1561, 0.8439, 0.5637]], "relaxed_in": "r²SCAN+rVV10", "starting_structure": "a calculated one from the Alexandria database"}, "values": {"mean_charges_e": {"Rb": 0.79, "Pu": 1.74, "Zr": 2.14, "S": -1.32}, "mean_basin_volumes_Å3": {"Rb": 27.3, "Pu": 21.1, "Zr": 13.5, "S": 31.2}}, "ground_state": {"method": "r²SCAN+rVV10", "program": "our DFT code", "energy_above_hull_meV_per_atom": 17, "magnetic_order": "ferromagnetic", "kind_of_order_is_decided_in_this_method": false}, "notes_on_the_results": {"notes": ["The remaining notes are on the crystal's structure and ground state.", "The magnetic order is undecided, since the lowest states are too close to rank with confidence.", "Spin–orbit coupling takes the ground state's density of states at the Fermi level from 0.54 to 0.77 per eV per atom. So large a change may come from a sharp peak, and is then unreliable."]}, "run_times": {"this_property": ["Our DFT code, r²SCAN+rVV10 single point with Bader charges (16 atoms, 8×8×8 k-mesh, spin-polarised): 60 s on 16 vCPUs (AMD EPYC)."]}}